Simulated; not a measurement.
{"formula": "ZnMnAl4Se8", "space_group": "P-4", "property": "surface energy and band edges", "of": {"face": "(1 1 0)", "terminations": ["ZnMnAl2Se4, with Al2Se4 at 1.98 Å beneath it as cut", "Al2Se4, with ZnMnAl2Se4 at 1.98 Å beneath it as cut"]}, "method": {"name": "r²SCAN+rVV10 on a slab", "program": "dft"}, "notes": ["The cut breaks 4.7 Al–Se (2.40 Å), 1.2 Mn–Se (2.52 Å) and 1.2 Zn–Se (2.47 Å) bonds per nm², for the two new faces together.", "The slab's two sides differ, so its energy and stress are their means, and any pair of numbers is in the order of the terminations.", "The slab is bare and stoichiometric. A learned potential (PET-OMat) chose its cut.", "The remaining notes are on the crystal's structure and ground state.", "Without a U, the gap in r²SCAN+rVV10 of a compound with moments on an open d shell can be several times too narrow.", "r²SCAN+rVV10 can choose the wrong magnetic order, or give one to a crystal that really has none."], "caution": "Some of these results are doubtful; see the notes after them.", "structure": {"cell": {"a": 5.595, "c": 10.819}, "sites": [["Zn", "1a", 0, 0, 0], ["Mn", "1d", 0.5, 0.5, 0.5], ["Al", "1b", 0, 0, 0.5], ["Al", "1c", 0.5, 0.5, 0], ["Al", "2g", 0, 0.5, 0.2479], ["Se", "4h", 0.2334, 0.2468, 0.6348], ["Se", "4h", 0.2481, 0.7372, 0.8689]], "relaxed_in": "r²SCAN+rVV10", "starting_structure": "a calculated one, made by putting other elements into a structure from the Materials Project or the Crystallography Open Database and relaxing it with the learned potential PET-OMat", "slab": {"atoms": 140, "thickness_A": 19.8, "surface_cell": {"a": 13.4, "b": 13.4, "gamma": 107.6}}}, "values": {"mean_surface_energy_J_per_m2": null, "ionisation_energy_eV": null, "electron_affinity_eV": null}, "ground_state": {"method": "r²SCAN+rVV10", "program": "dft", "energy_above_hull_meV_per_atom": 1, "magnetic_order": "antiferromagnetic"}, "notes_on_the_results": {"notes": ["As cut, the slab has an electric field inside, from a polar cut or from charge that passes between its sides, and it wasn't relaxed. Another termination of this face needn't have one. Such a field tilts a slab's levels, and makes its energy depend on its thickness. So its figures are unreliable, and none is given as a value."], "on_the_method": {"known_error": "None applies, since it gives no value."}}, "run_times": {"this_property": ["The learned potential PET-OMat, first guess at the structure, which DFT may not use (28 atoms): 8 s on 4 vCPUs (Intel Xeon).", "The learned potential PET-OMat, screening and relaxations of candidate slabs, 5 runs: from 70 s (at most 96 atoms, 1 face) to 6.1 min (at most 167 atoms, 5 faces) on 16 vCPUs, summing to 14 min.", "r²SCAN+rVV10 single point, 24 runs (spin-polarised): from 15 s (28 atoms, 20 k-points) to 31 min (84 atoms, 50 k-points, cell with vacuum) on 16 vCPUs (AMD EPYC), summing to 96 min.", "r²SCAN+rVV10 single point (140 atoms, 25 k-points, spin-polarised, cell with vacuum): 19 min on 32 vCPUs (Intel Xeon).", "r²SCAN+rVV10 relaxation in a fixed cell, 6 runs (4 k-points, spin-polarised, cell with vacuum): from 66 s (56 atoms, 5 steps) to 8.6 min (140 atoms, 10 steps) on 16 vCPUs (AMD EPYC), summing to 21 min.", "r²SCAN+rVV10 single point with band energies, 4 runs (spin-polarised): from 12 s (28 atoms, 12 k-points, bands at 1 k-point) to 12 min (140 atoms, 4 k-points, bands at 14 k-points, cell with vacuum) on 16 vCPUs (AMD EPYC), summing to 26 min.", "HSE06 single point with band energies (28 atoms, 12 k-points, bands at 4 k-points, spin-polarised): 91 s on 32 vCPUs (AMD EPYC).", "HSE06 single point, 3 runs (spin-polarised, cell with vacuum): from 3.5 min (84 atoms, 1 k-point) to 6.9 min (56 atoms, 4 k-points) on 16 vCPUs (AMD EPYC), summing to 14 min.", "Together these used 57 vCPU-hours.", "These runs were for 6 cuts of its faces together."]}}